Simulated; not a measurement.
{"formula": "Sr2AgGa4Al3", "space_group": "P-4m2", "property": "Bader charges", "method": {"name": "r²SCAN, with Bader's analysis of the density", "program": "our DFT code", "known_error": "In our tests on over 100 crystals, our DFT code's and VASP's mean charges of an element differed by 0.01 e in the median, and by about 0.3 e at most, in perchlorates, where our DFT code's match a calculation with all the electrons."}, "notes": ["Sites are numbered by element in the order of the structure's list, and are given only where an element's atoms differ by 0.05 e or more.", "A Bader charge is not an oxidation state: in a salt it's usually smaller, and in an alloy it also counts how the atoms share the space.", "Our own script averages the atoms' charges, and gives any maximum of the density on a bond between two like atoms of a non-metal or metalloid to those atoms.", "Electrons between the atoms, as in an electride, count as an atom's unless the density has a maximum there."], "values": {"mean_charges_e": {"Sr": 1.35, "Ag": -0.58, "Ga": -1.19, "Al": 0.88}, "charges_of_unlike_sites_e": {"Ga1": -1.16, "Ga2": -1.14, "Ga3": -1.24, "Al1": 0.95, "Al2": 0.85}, "mean_basin_volumes_Å3": {"Sr": 19.4, "Ag": 23.5, "Ga": 26.7, "Al": 14.8}}, "structure": {"cell": {"a": 4.411, "c": 10.971}, "sites": [["Sr", "2g", 0, 0.5, 0.2521], ["Ag", "1a", 0, 0, 0], ["Ga", "1c", 0.5, 0.5, 0.5], ["Ga", "1d", 0, 0, 0.5], ["Ga", "2g", 0, 0.5, 0.8652], ["Al", "1b", 0.5, 0.5, 0], ["Al", "2g", 0, 0.5, 0.6314]], "relaxed_in": "r²SCAN", "starting_structure": "a calculated one from the Alexandria database"}, "ground_state": {"method": "r²SCAN", "program": "our DFT code", "energy_above_hull_meV_per_atom": 31, "magnetic_order": "none"}, "run_times": {"this_property": ["Our DFT code, r²SCAN single point with Bader charges (10 atoms, 384 k-points): 26 s on 4 vCPUs (AMD EPYC)."]}}